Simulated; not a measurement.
{"material": "BiClTe on phosphorene", "family": "stacked monolayers of unlike semiconductors", "design": {"first": "phosphorene", "second": "BiClTe"}, "what": "The band offsets of one monolayer on another. The barrier for an electron is the second sheet's conduction edge less the first's, and for a hole the first's valence edge less the second's. Where a sheet's two faces are of different elements, the one named last faces the other sheet. A polar sheet's free structure may be given either way up. No sheet's stability was tested. Structures are Cartesian, in Å.", "method": "The programs are VASP 6.6.1 (our patched build r9) and our DFT code, both without spin polarisation. Each free sheet is relaxed in r²SCAN+rVV10 in VASP, within its structure type, after a rough relaxation in PBEsol. Its band edges against the vacuum are from HSE06 in VASP, plus a shift by spin–orbit coupling. Its r²SCAN edges, which are given for comparison, are also VASP's, without the coupling. For phosphorene, the spin–orbit shift is from r²SCAN in VASP. For BiClTe, the spin–orbit shift is the difference between HSE06's bands with and without the coupling, in our DFT code. That sheet's bands are then interpolated onto a finer k-mesh, with the help of r²SCAN's bands with the coupling, also from our DFT code. The rise in the vacuum level across BiClTe is from HSE06 in VASP, plus what the coupling adds to it in our DFT code's HSE06. A slightly strained common cell gives the spacing, the binding and the dipole that joining makes, which is added to the offsets. The stack is relaxed in r²SCAN+rVV10 in VASP, with no dipole correction, and then in our DFT code, with a dipole correction, to forces of 0.03 eV/Å. Its binding and dipole are from single points in r²SCAN+rVV10 in our DFT code, with a dipole correction and without spin–orbit coupling. The common cell stands for a twisted or incommensurate stack, on which the spacing and binding depend. The sheets' mixing of states and screening of each other are left out, as are excitons, and an alloy is one ordered cell. The check against measurements used only VASP, with spin–orbit shifts from r²SCAN, so the steps in our DFT code are untested against measurement.", "check_against_measurements": {"summary": "No barrier for electrons was scored against a measurement in this family. Five between dichalcogenides of Mo, W or Pt were missed by 0.07 eV on average (Baranowski 2017, Li 2021, Catanzaro 2023, Zhao 2024, Zhang 2025). The one that was found for another sheet, from MoS₂ into BN, is converted from two measurements for holes that disagree (Xing 2020, Huberich 2026), and the calculation is 1.3 eV under their mean. The barrier for holes failed its check, mostly through doubtful measurements that it missed by up to 2.8 eV, as from WSe₂ into SnS₂ (Zribi 2019). It was 0.4 to 0.5 eV too small into BN from three dichalcogenides (Ulstrup 2019, Sushko 2020, Magorrian 2022), and 0.4 too large from MoSe₂ into PbI₂ (Xiao 2020). From WS₂ into GaS it is 0.97 eV, against 0.58 for stoichiometric GaS and 0.92 for a sulphur-poor film (Lu 2021). The least change below is a guess from those misses. No binding energy was checked.", "properties": {"barrier for electrons": {"bar": "unchecked", "least_change_taken_as_resolved": "0.6 eV"}}, "failed": {"barrier for holes": "an error in a change of 1.12 eV, against a bar of 0.35 and 1.07 for predicting no change, mostly through three doubtful measurements among nine"}}, "caution": "Some of these results are doubtful; see the notes after them.", "first": {"name": "phosphorene", "formula": "P", "structure_type": "puckered, like black phosphorus", "edges_against_the_facing_vacuum_eV": {"r2SCAN": {"valence": -5.189, "conduction": -4.121}, "HSE06": {"valence": -5.442, "conduction": -3.887}, "HSE06_with_spin_orbit_shift": {"valence": -5.441, "conduction": -3.887}}, "edges_in_this_cell's_zone": ["0.09 Å⁻¹ from Γ", "Γ"], "gap_eV": 1.554, "least_direct_gap_eV": 1.555, "vacuum_rise_from_far_to_facing_side_eV": 0.0, "before_relaxing": {"symbols": ["P", "P", "P", "P"], "cell": [[3.2956, 0.0, 0.0], [0.0, 4.5368, 0.0], [0.0, 0.0, 16.0972]], "positions": [[0.0, 0.362944, 9.0972], [1.6478, 1.905456, 9.0972], [1.6478, 2.631344, 7.0], [0.0, -0.362944, 7.0]]}, "relaxed": {"symbols": ["P", "P", "P", "P"], "cell": [[3.280529, 0.0, 0.0], [0.0, 4.582374, 0.0], [0.0, 0.0, 16.082284]], "positions": [[0.0, 0.414175, 9.082284], [1.640265, 1.877012, 9.082284], [1.640265, 2.705361, 7.0], [0.0, 4.168199, 7.0]]}}, "second": {"name": "BiClTe", "formula": "BiTeCl", "structure_type": "octahedra, like CdI₂", "edges_against_the_facing_vacuum_eV": {"r2SCAN": {"valence": -6.131, "conduction": -3.958}, "HSE06": {"valence": -6.347, "conduction": -3.876}, "HSE06_with_spin_orbit_shift": {"valence": -5.883, "conduction": -4.546}}, "edges_in_this_cell's_zone": ["Γ", "Γ"], "gap_eV": 1.337, "least_direct_gap_eV": 1.337, "vacuum_rise_from_far_to_facing_side_eV": -1.3, "before_relaxing": {"symbols": ["Cl", "Bi", "Te"], "cell": [[3.7752, 0.0, 0.0], [-1.8876, 3.269419, 0.0], [0.0, 0.0, 17.550974]], "positions": [[0.0, 2.179613, 7.0], [0.0, 0.0, 8.489593], [1.8876, 1.089806, 10.550974]]}, "relaxed": {"symbols": ["Cl", "Bi", "Te"], "cell": [[4.247868, 0.0, 0.0], [-2.123934, 3.678762, 0.0], [0.0, 0.0, 17.38931]], "positions": [[-0.0, 2.452508, 7.0], [-0.0, 0.0, 8.623537], [2.123934, 1.226254, 10.38931]]}}, "alignment": "type II, with electrons in BiClTe and holes in phosphorene, 0.83 eV apart", "barriers_from_first_into_second_eV": {"electron": -0.727, "hole": 0.51}, "stack": {"principal_strains": [[0.0178, 0.0021], [-0.0021, -0.0169]], "spacing_A": 3.538, "rigid_binding_meV_per_A2": 15.19, "rise_of_second_sheet_by_the_dipole_eV": -0.069, "before_relaxing": {"symbols": ["P", "P", "P", "P", "P", "P", "P", "P", "P", "P", "P", "P", "P", "P", "P", "P", "P", "P", "P", "P", "P", "P", "P", "P", "P", "P", "P", "P", "P", "P", "P", "P", "P", "P", "P", "P", "P", "P", "P", "P", "P", "P", "P", "P", "P", "P", "P", "P", "Cl", "Bi", "Te", "Cl", "Bi", "Te", "Cl", "Bi", "Te", "Cl", "Bi", "Te", "Cl", "Bi", "Te", "Cl", "Bi", "Te", "Cl", "Bi", "Te", "Cl", "Bi", "Te", "Cl", "Bi", "Te", "Cl", "Bi", "Te", "Cl", "Bi", "Te", "Cl", "Bi", "Te"], "cell": [[11.04911, 0.0, 0.0], [3.165465, 16.650976, 0.0], [0.0, 0.0, 22.972594]], "positions": [[11.366648, 14.887148, 9.082284], [10.482791, 12.864479, 9.082284], [10.83907, 12.111986, 7.0], [12.98128, 11.476898, 7.0], [8.340582, 13.499567, 9.082284], [7.456725, 11.476898, 9.082284], [7.813003, 10.724405, 7.0], [9.955214, 10.089317, 7.0], [10.311493, 9.336823, 9.082284], [9.427636, 7.314154, 9.082284], [9.783915, 6.561661, 7.0], [11.926125, 5.926572, 7.0], [5.314516, 12.111985, 9.082284], [4.430658, 10.089316, 9.082284], [4.786937, 9.336823, 7.0], [6.929148, 8.701735, 7.0], [7.285427, 7.949241, 9.082284], [6.40157, 5.926572, 9.082284], [6.757849, 5.174079, 7.0], [8.900059, 4.538991, 7.0], [9.256338, 3.786497, 9.082284], [8.372481, 1.763828, 9.082284], [8.72876, 1.011335, 7.0], [10.87097, 0.376247, 7.0], [2.288449, 10.724404, 9.082284], [12.453702, 8.701735, 9.082284], [1.760871, 7.949242, 7.0], [3.903082, 7.314154, 7.0], [4.259361, 6.56166, 9.082284], [3.375504, 4.538991, 9.082284], [3.731782, 3.786498, 7.0], [5.873993, 3.15141, 7.0], [6.230272, 2.398916, 9.082284], [5.346415, 0.376247, 9.082284], [8.868158, 16.27473, 7.0], [11.010369, 15.639642, 7.0], [1.233294, 5.174078, 9.082284], [11.398547, 3.15141, 9.082284], [0.705716, 2.398916, 7.0], [2.847927, 1.763828, 7.0], [3.204206, 1.011334, 9.082284], [5.485813, 15.639642, 9.082284], [5.842092, 14.887149, 7.0], [7.984303, 14.252061, 7.0], [3.343604, 16.274729, 9.082284], [13.508857, 14.252061, 9.082284], [2.816026, 13.499567, 7.0], [4.958236, 12.864479, 7.0], [11.36578, 13.120759, 15.972594], [10.577749, 15.433395, 14.349057], [8.998352, 13.583287, 12.583284], [7.418955, 11.733178, 15.972594], [6.630924, 14.045814, 14.349057], [5.051527, 12.195705, 12.583284], [10.574414, 8.958015, 15.972594], [9.786383, 11.270651, 14.349057], [8.206986, 9.420542, 12.583284], [3.472129, 10.345597, 15.972594], [2.684098, 12.658232, 14.349057], [12.153811, 10.808124, 12.583284], [6.627589, 7.570434, 15.972594], [5.839558, 9.88307, 14.349057], [4.260161, 8.032961, 12.583284], [9.783048, 4.795271, 15.972594], [8.995017, 7.107907, 14.349057], [7.41562, 5.257798, 12.583284], [2.680763, 6.182853, 15.972594], [1.892732, 8.495488, 14.349057], [11.362445, 6.64538, 12.583284], [5.836223, 3.40769, 15.972594], [5.048192, 5.720325, 14.349057], [3.468794, 3.870217, 12.583284], [8.991682, 0.632527, 15.972594], [8.203651, 2.945163, 14.349057], [6.624254, 1.095054, 12.583284], [1.889397, 2.020108, 15.972594], [1.101366, 4.332744, 14.349057], [10.571079, 2.482636, 12.583284], [8.210321, 15.895922, 15.972594], [4.256825, 1.557581, 14.349057], [5.842893, 16.358449, 12.583284], [4.263496, 14.508341, 15.972594], [0.31, 0.17, 14.349057], [12.945177, 14.970868, 12.583284]]}, "relaxed": {"symbols": ["P", "P", "P", "P", "P", "P", "P", "P", "P", "P", "P", "P", "P", "P", "P", "P", "P", "P", "P", "P", "P", "P", "P", "P", "P", "P", "P", "P", "P", "P", "P", "P", "P", "P", "P", "P", "P", "P", "P", "P", "P", "P", "P", "P", "P", "P", "P", "P", "Cl", "Bi", "Te", "Cl", "Bi", "Te", "Cl", "Bi", "Te", "Cl", "Bi", "Te", "Cl", "Bi", "Te", "Cl", "Bi", "Te", "Cl", "Bi", "Te", "Cl", "Bi", "Te", "Cl", "Bi", "Te", "Cl", "Bi", "Te", "Cl", "Bi", "Te", "Cl", "Bi", "Te"], "cell": [[11.04911, 0.0, 0.0], [3.165465, 16.650976, 0.0], [0.0, 0.0, 23.080465]], "positions": [[11.422061, 14.951092, 9.12902], [10.506536, 12.929002, 9.131869], [10.883227, 12.170801, 7.047771], [13.010061, 11.538167, 7.021455], [8.376363, 13.586521, 9.086109], [7.476968, 11.559017, 9.119445], [7.869689, 10.785802, 7.045713], [9.992189, 10.144491, 7.059688], [10.359526, 9.397816, 9.150701], [9.454526, 7.366922, 9.134591], [9.828547, 6.626027, 7.042251], [11.958138, 6.006346, 7.015192], [5.3523, 12.204086, 9.060852], [4.471787, 10.167253, 9.108367], [4.839478, 9.414328, 7.021697], [6.963825, 8.76659, 7.024539], [7.318797, 8.000978, 9.107348], [6.430361, 5.971763, 9.065679], [6.824831, 5.20901, 6.990971], [8.955825, 4.590831, 7.037623], [9.325734, 3.846942, 9.130582], [8.414331, 1.819315, 9.142626], [8.784147, 1.07281, 7.052423], [10.905578, 0.424975, 7.045402], [2.342292, 10.801865, 9.111928], [12.499128, 8.765291, 9.139414], [1.798756, 8.033918, 7.038105], [3.926277, 7.397179, 6.989073], [4.307917, 6.609982, 9.054448], [3.430008, 4.582467, 9.030736], [3.80371, 3.814359, 6.95676], [5.934017, 3.179741, 7.01737], [6.277765, 2.461445, 9.1266], [5.383553, 0.423217, 9.115661], [8.92641, 16.341589, 7.021721], [11.051687, 15.699725, 7.040668], [1.30847, 5.22692, 9.082572], [11.460031, 3.20215, 9.093064], [0.764763, 2.444568, 7.007521], [2.889955, 1.795145, 7.011206], [3.25466, 1.064621, 9.109463], [5.535113, 15.675302, 9.082258], [5.892935, 14.957268, 6.979127], [8.024404, 14.316393, 6.988275], [3.407506, 16.323385, 9.129537], [13.55447, 14.293348, 9.106081], [2.855356, 13.566851, 7.003782], [4.987399, 12.930789, 6.965952], [11.294894, 13.041475, 16.110244], [10.518007, 15.357089, 14.49298], [8.954773, 13.502281, 12.700861], [7.326683, 11.648188, 16.091765], [6.56648, 13.961687, 14.47357], [4.993279, 12.121833, 12.669071], [10.514593, 8.845273, 16.051431], [9.722875, 11.177258, 14.460746], [8.162739, 9.362226, 12.6271], [3.393879, 10.243226, 16.0603], [2.617029, 12.569808, 14.459215], [12.082499, 10.746636, 12.648768], [6.549181, 7.464983, 16.024039], [5.775185, 9.792422, 14.417979], [4.214029, 7.975921, 12.586833], [9.736952, 4.743154, 16.04139], [8.943579, 7.026931, 14.379081], [7.390069, 5.148038, 12.5956], [2.623126, 6.099201, 16.011231], [1.833653, 8.409521, 14.385606], [11.312482, 6.568799, 12.581539], [5.757069, 3.387672, 16.055218], [4.993151, 5.646051, 14.352499], [3.422703, 3.743518, 12.603941], [8.923541, 0.578949, 16.11036], [8.151291, 2.877843, 14.435676], [6.579665, 0.995193, 12.681132], [1.811384, 1.996297, 16.074278], [1.045138, 4.262377, 14.376398], [10.50679, 2.365005, 12.64168], [8.121192, 15.824876, 16.112495], [4.19942, 1.492368, 14.456618], [5.793997, 16.274434, 12.690415], [4.180308, 14.430305, 16.102722], [0.250381, 0.101071, 14.473916], [12.887741, 14.895212, 12.70034]]}}, "notes_on_the_results": {"warnings": ["One barrier is too near zero for this method to settle the type of alignment."]}, "run_times": ["HSE06 bands of a free sheet in our DFT code, on 12×12 k-points (3 atoms): 20 s on 16 vCPUs (Intel Xeon).", "HSE06 bands of a free sheet with spin–orbit coupling in our DFT code, on 12×12 k-points (3 atoms): 348 s on 16 vCPUs (Intel Xeon).", "r²SCAN bands of a free sheet with spin–orbit coupling in our DFT code, on 24×24 k-points (3 atoms): 67 s on 16 vCPUs (AMD EPYC).", "relaxation in r²SCAN+rVV10, in our DFT code (84 atoms): 77 s on 16 vCPUs (AMD EPYC).", "single point in r²SCAN+rVV10, in our DFT code, 3 runs (36 to 84 atoms): 11 to 62 s each on 16 vCPUs (AMD EPYC, Intel Xeon)."]}